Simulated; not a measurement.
{"formula": "NaSn(AsO4)(CO3)", "space_group": "P2_1", "property": "Bader charges", "method": {"name": "r²SCAN, with Bader's analysis of the density", "program": "our DFT code", "known_error": "In our tests on over 100 crystals, our DFT code's and VASP's mean charges of an element differed by 0.01 e in the median, and by about 0.3 e at most, in perchlorates, where our DFT code's match a calculation with all the electrons."}, "notes": ["Sites are numbered by element in the order of the structure's list, and are given only where an element's atoms differ by 0.05 e or more.", "A Bader charge is not an oxidation state: in a salt it's usually smaller, and in an alloy it also counts how the atoms share the space.", "Our own script averages the atoms' charges, and gives any maximum of the density on a bond between two like atoms of a non-metal or metalloid to those atoms.", "The values leave out spin–orbit coupling.", "The remaining notes are on the crystal's structure and ground state.", "The gap in r²SCAN is typically 20 to 30% too narrow, by our tests."], "caution": "The crystal's structure or ground state is in some doubt; see the notes after the results.", "structure": {"cell": {"a": 5.186, "b": 6.693, "c": 9.128, "beta": 87.37}, "sites": [["Na", "2a", 0.121, 0, 0.3744], ["Sn", "2a", 0.2451, 0.2067, 0.8354], ["C", "2a", 0.3997, 0.2141, 0.5686], ["As", "2a", 0.2858, 0.709, 0.923], ["O", "2a", 0.1498, 0.2077, 0.6125], ["O", "2a", 0.1261, 0.7115, 0.0873], ["O", "2a", 0.2027, 0.5124, 0.8212], ["O", "2a", 0.2277, 0.9056, 0.8173], ["O", "2a", 0.4747, 0.1966, 0.44], ["O", "2a", 0.3978, 0.1989, 0.0364], ["O", "2a", 0.5518, 0.2351, 0.68]], "relaxed_in": "r²SCAN", "starting_structure": "a calculated one from the Materials Project"}, "values": {"mean_charges_e": {"Na": 0.92, "Sn": 2.65, "C": 2.3, "As": 2.9, "O": -1.25}, "charges_of_unlike_sites_e": {"O1": -1.26, "O2": -1.25, "O3": -1.26, "O4": -1.23, "O5": -1.29, "O6": -1.25, "O7": -1.24}, "mean_basin_volumes_Å3": {"Na": 10.1, "Sn": 10.2, "C": 3.5, "As": 7.6, "O": 17.0}}, "ground_state": {"method": "r²SCAN", "program": "our DFT code", "energy_above_hull_meV_per_atom": 56, "magnetic_order": "none"}, "notes_on_the_results": {"notes": ["The basins leave out 5% of the cell, where the density is under 0.001 electrons per bohr³.", "The remaining notes are on the crystal's structure and ground state.", "The crystal's relaxation moved far from the starting structure."]}, "run_times": {"this_property": ["Our DFT code, r²SCAN single point with Bader charges (22 atoms, 120 k-points): 25 s on 16 vCPUs (Intel Xeon)."]}}